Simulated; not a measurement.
{"formula": "C5H8AgBrN2", "space_group": "C2/c", "property": "spin–orbit splittings at the band edges", "method": {"name": "r²SCAN with spin–orbit coupling", "program": "dft", "known_error": "In our tests on 11 semiconductors with no atom heavier than tellurium, r²SCAN's split-off energies were typically 5% under the measured ones (in Carrier and Wei, arXiv:cond-mat/0403409), while its gaps are usually too narrow, and its spin splittings have had only one test against measurement (Sakano et al., arXiv:1205.3005)."}, "notes": ["The bands, and so the gap, were made self-consistent with spin–orbit coupling, with no atom moved.", "The crystal has an inversion, which with time reversal keeps every level twofold, so no band's spins are split.", "The remaining notes are on the crystal's structure and ground state.", "r²SCAN+rVV10 puts Cu's and Ag's filled d levels too high, so such a compound's gap is typically 0.6 to 1.1 eV too narrow, and can close."], "values": {"r²SCAN_gap_without_the_coupling_eV": 3.16, "r²SCAN_gap_with_the_coupling_eV": 3.12, "valence_top_at": "Γ", "conduction_bottom_at": "Γ", "valence_spin_splitting_meV": 0, "valence_spin_splitting_coefficient_α_eV_Å": 0, "conduction_spin_splitting_meV": 0, "conduction_spin_splitting_coefficient_α_eV_Å": 0}, "structure": {"cell": {"a": 14.94, "b": 13.877, "c": 7.617, "beta": 109.16}, "sites": [["Ag", "8f", 0.0502, 0.0763, 0.1184], ["C", "8f", 0.0883, 0.4118, 0.5886], ["C", "8f", 0.1122, 0.233, 0.8749], ["C", "8f", 0.1433, 0.2938, 0.1491], ["C", "8f", 0.175, 0.3596, 0.7143], ["C", "8f", 0.1776, 0.357, 0.0488], ["N", "8f", 0.1026, 0.2165, 0.0388], ["N", "8f", 0.157, 0.3173, 0.8749], ["H", "8f", 0.028, 0.3628, 0.539], ["H", "8f", 0.0685, 0.4718, 0.6609], ["H", "8f", 0.0907, 0.1856, 0.7558], ["H", "8f", 0.1033, 0.4409, 0.468], ["H", "8f", 0.1464, 0.2979, 0.2923], ["H", "8f", 0.196, 0.301, 0.6405], ["H", "8f", 0.2167, 0.4234, 0.0853], ["H", "8f", 0.2356, 0.4078, 0.7667], ["Br", "8f", 0.1442, 0.0681, 0.4984]], "relaxed_in": "r²SCAN+rVV10", "starting_structure": "a measured one from the Crystallography Open Database"}, "ground_state": {"method": "r²SCAN+rVV10", "program": "dft", "energy_above_hull_meV_per_atom": 186, "magnetic_order": "none"}, "notes_on_the_results": {"notes": ["Without the coupling, neither edge is a threefold level that lies clear of the other bands, so no split-off energy is given."]}, "run_times": {"this_property": ["r²SCAN single point, 2 runs (68 atoms): 6 s (12 k-points) and 19 s (60 k-points) on 16 vCPUs (AMD EPYC).", "r²SCAN single point with band energies, 2 runs (68 atoms, 12 k-points): 11 s (bands at 24 k-points) and 24 s (bands at 60 k-points) on 16 vCPUs (AMD EPYC).", "r²SCAN+SOC single point with band energies (68 atoms, 12 k-points, with a search for the band edges over many further k-points): 36 s on 16 vCPUs (AMD EPYC).", "Together these used 26 vCPU-minutes."]}}